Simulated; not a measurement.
{"formula": "SbI2Cl", "space_group": "Imm2", "property": "relaxed structure and formation energy", "method": {"name": "r²SCAN+rVV10", "program": "our DFT code", "known_error": "On crystals of molecules or chains in our tests, it missed measured formation enthalpies by 0.07 eV per atom and volumes by 3% on average. Its competing phases and elements may have used any of our builds. Put on one zero, their energies agreed within 0.13 meV per atom in nine of ten, but about one magnetic run in fifty ended in another state."}, "notes": ["A learned potential took the relaxation's first steps, and DFT finished it. No distortion of lower symmetry was looked for, except any that an order of spins or orbitals brings, so the crystal may be unstable against one.", "The values with spin–orbit coupling rest on a further run, with no atom moved. All the others leave it out. In our tests on six compounds, our DFT code and VASP differed by 0.01 eV per atom on average in the coupling's effect on the formation energy.", "The hull is built from a list of measured and predicted phases of these elements, in the same method. Most of those were relaxed by a learned potential and then loosely by DFT, which in a few left the potential's cell as it was.", "The formation energy is relative to rhombohedral Sb, solid I₂ and Cl₂ molecules.", "Our list of phases has no other structure of this formula, so none was compared.", "The gap of a halide in r²SCAN+rVV10 is typically 25 to 35% too narrow, by our tests.", "With spin–orbit coupling a gap in r²SCAN+rVV10 is usually too narrow, so it needn't be nearer the real one than the gap without."], "caution": "Some of these results are doubtful; see the notes after them.", "structure": {"cell": {"a": 4.266, "b": 12.964, "c": 5.57}, "sites": [["Sb", "2a", 0, 0, 0], ["I", "4d", 0, 0.3343, 0.4892], ["Cl", "2a", 0, 0, 0.4309]], "relaxed_in": "r²SCAN+rVV10", "before_relaxation": {"source": "a calculated one from the Alexandria database", "space_group": "Cm", "cell": {"a": 16.424, "b": 4.321, "c": 5.77, "beta": 91.28}, "sites": [["Sb", "2a", 0, 0, 0], ["I", "2a", 0.3682, 0, 0.0086], ["I", "2a", 0.6318, 0, 0.0257], ["Cl", "2a", 0.0001, 0, 0.5833]]}}, "values": {"formation_energy_eV_per_atom": -0.571, "energy_above_hull_meV_per_atom": 39, "cohesive_energy_eV_per_atom": 2.32, "band_gap_eV": 1.89, "gap_is_direct": false, "least_direct_gap_eV": 2.11, "density_g_per_cm3": 4.43, "volume_Å3_per_atom": 38.5, "magnetic_order": "none", "formation_energy_with_spin_orbit_eV_per_atom": -0.559, "band_gap_with_spin_orbit_eV": 1.7, "least_direct_gap_with_spin_orbit_eV": 1.93, "dimensions_of_bonding": 1, "is_polar": true, "nearest_neighbours_Å": {"Sb–Cl": 2.4, "Sb–I": 3.03}, "neighbours": {"Sb": "2 Cl at 2.40 and 3.17 Å and 4 I at 3.03 Å [SbClI₄ square pyramid]", "I": "2 Sb at 3.03 Å (90° apart)", "Cl": "2 Sb at 2.40 and 3.17 Å (180° apart)"}, "lowest_mixture_of_other_formulas": [{"formula": "SbI3", "space_group": "R-3", "share_of_atoms": 0.667, "formation_energy_eV_per_atom": -0.367, "structure_is_from": "the Materials Project"}, {"formula": "SbCl3", "space_group": "Pnma", "share_of_atoms": 0.333, "formation_energy_eV_per_atom": -1.099, "structure_is_from": "the Materials Project"}], "energy_above_that_mixture_meV_per_atom": 39}, "notes_on_the_results": {"notes": ["The crystal's relaxation moved far from the starting structure.", "The crystal's relaxation began in space group Cm with 4 atoms in the primitive cell, and ended within 0.03 Å of the higher symmetry of space group Imm2.", "Through its 4 I and 2 Cl, Sb shares edges with 2 Sb, and corners with 2 Sb (Sb–Cl–Sb 180°).", "The strongest bonds, judged by their lengths, form chains, and the shortest contact between those is Sb–Cl at 3.17 Å.", "No moments survive from a start with parallel spins.", "The band gap is indirect, from a point near k = (0.22, 0, 0) to the zone-boundary point k = (0.5, 0, 0.5). The least direct gap lies at the zone-boundary point k = (0, 0.5, 0.5). Here k is in the reciprocal axes of the conventional cell."]}, "run_times": {"relaxation_and_ground_state": ["The learned potential PET-MAD, first guess at the structure, which DFT may not use (4 atoms): 10 s on 4 vCPUs (AMD EPYC).", "Our DFT code, r²SCAN+rVV10 single point, 2 runs (4 atoms, 48 k-points): 7 s and 21 s (spin-polarised) on 4 vCPUs (Intel Xeon).", "Our DFT code, r²SCAN+rVV10 relaxation, 2 runs (4 atoms): 19 s (64 k-points, 7 steps) and 31 s (48 k-points, 13 steps) on 4 vCPUs (Intel Xeon).", "Our DFT code, r²SCAN+rVV10 relaxation (4 atoms, 243 k-points, 6 steps): 17 s on 16 vCPUs (Intel Xeon).", "Our DFT code, r²SCAN+rVV10 single point with band energies, 3 runs (4 atoms, 64 k-points): from 9 s (bands at 15 k-points) to 37 s (bands at 112 k-points) on 4 vCPUs (Intel Xeon), summing to 67 s.", "Our DFT code, r²SCAN+rVV10+SOC single point with band energies (4 atoms, 48 k-points, bands at 11 k-points): 18 s on 4 vCPUs (Intel Xeon).", "Our DFT code, r²SCAN+rVV10+SOC single point with band energies (4 atoms, 48 k-points, with a search for the band edges over many further k-points): 11 s on 16 vCPUs (Intel Xeon).", "Together these used 19 vCPU-minutes."]}}